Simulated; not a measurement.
{"formula": "Ti2InC", "space_group": "P6_3/mmc", "property": "plasma frequency and Fermi velocity", "method": {"name": "r²SCAN", "program": "The DFT code and BoltzTraP2 26.3.1", "known_error": "In our tests on 28 metals, its plasma frequencies missed the measured ones by 13% in the median and were mostly too high, most of all in the magnets Fe and FeSn, at 1.7 and 2.6 times the measured."}, "notes": ["BoltzTraP2 interpolated the bands from 340 irreducible k-points. The sums over the Fermi surface are at 300 K, without spin–orbit coupling. The plasma frequency is Drude's, unscreened. All electrons are taken to have one mean free path λ, which isn't calculated. Correlations that make electrons heavier are left out."], "values": {"plasma_frequency_eV": 3.6, "rms_fermi_velocity_1e5_m_per_s": 5.15, "resistivity_times_mean_free_path_1e-16_ohm_m2": 19.9, "lowest_plasma_frequency_eV": 1.74, "highest_plasma_frequency_eV": 4.24, "resistivity_times_mean_free_path_along_best_axis_1e-16_ohm_m2": 14.4, "resistivity_times_mean_free_path_along_worst_axis_1e-16_ohm_m2": 85.2}, "structure": {"cell": {"a": 3.132, "c": 14.139}, "sites": [["Ti", "4f", "1/3", "2/3", 0.5785], ["In", "2c", "1/3", "2/3", 0.25], ["C", "2a", 0, 0, 0]], "relaxed_in": "r²SCAN", "starting_structure": "a calculated one from the Materials Project"}, "ground_state": {"method": "r²SCAN", "program": "dft", "energy_above_hull_meV_per_atom": 0, "magnetic_order": "none"}, "notes_on_the_results": {"notes": ["The plasma frequency is 4.24 eV in the ab plane and 1.74 along c, with a root mean square of 3.60.", "The resistivity times λ is 14.4 × 10⁻¹⁶ Ω m² in the ab plane and 85.2 along c, with a harmonic mean of 19.9."]}, "run_times": {"this_property": ["r²SCAN single point with band energies, 2 runs (8 atoms, 507 k-points): 5 s (bands at 81 k-points) and 7 s (bands at 144 k-points) on 4 vCPUs (AMD EPYC).", "r²SCAN single point with band energies, 3 runs (8 atoms, 507 k-points): from 4 s to 4 s (both of those: bands at 320 k-points) on 16 vCPUs (AMD EPYC), summing to 12 s.", "BoltzTraP2, band interpolation and Boltzmann transport, 3 runs (8 atoms, 5 bands): from 4 s (144 irreducible k-points) to 6 s (340 irreducible k-points) on 4 vCPUs (Intel Xeon), summing to 16 s.", "Together these used 5.1 vCPU-minutes."]}}